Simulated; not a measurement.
{"formula": "Ca2MgIn5", "space_group": "I4/mmm", "property": "optical response and colour of a metal", "method": {"name": "r²SCAN", "program": "dft", "known_error": "In our tests on 21 metals, its reflectance near 633 nm missed the measured one by 4 percentage points in the median, but by 19 to 28 in copper, TiN and AuAl₂, and in an earlier test by 38 in VN."}, "notes": ["The spectrum is that of independent particles, without local fields or spin–orbit coupling. The free electrons' damping isn't calculated, but taken as 0.1 eV. The transitions between bands are smeared by 0.1 eV, and their lifetimes, which would smooth peaks and dips, are left out.", "A reflectance is a flat surface's at normal incidence, and the colour is that of its mirror reflection in daylight. They and ε are means over polarisations. The film is free-standing and has that mean ε, and the sunlight is AM1.5G. The sphere is far smaller than the wavelength, and a value for a range is a mean over photon energy.", "The lowest plasmon is taken as the first energy at which ε₁ rises through zero with an ε₂ under 2, or under 5 if that zero is sharp. The strongest peak of energy loss can lie far higher. Over 8 eV ε₁ often grazes zero, so the plasmon can be many eV wide, and another zero could have counted. Its energy hasn't been tested against measurement."], "structure": {"cell": {"a": 6.628, "c": 9.218}, "sites": [["Ca", "4c", 0, 0.5, 0], ["Mg", "2a", 0, 0, 0], ["In", "2b", 0, 0, 0.5], ["In", "8f", 0.25, 0.25, 0.25]], "relaxed_in": "r²SCAN", "starting_structure": "a calculated one from the Alexandria database"}, "values": {"unscreened_plasma_energy_of_free_electrons_eV": 6.06, "least_unscreened_plasma_energy_over_polarisations_eV": 5.69, "polarisation_of_plasmon_and_onset": "none, as they are those of the mean ε", "lowest_plasmon_eV": 11.48, "interband_onset_eV": null, "reflectance_percent": {"450 nm": 79, "550 nm": 82, "633 nm": 82, "650 nm": 82}, "permittivity_at_633_nm": {"ε1": -26, "ε2": 16}, "interband_ε2": {"0.5 eV": 79, "0.75 eV": 74, "1 eV": 67, "1.25 eV": 49, "1.5 eV": 33, "2 eV": 15, "3 eV": 5.3, "5 eV": 4.8}, "plasmonic_quality_−ε1/ε2_at_633_nm": 1.6, "colour_CIELAB": {"L*": 93, "a*": -1, "b*": 2, "C*": 3}, "sunlight_absorbed_by_an_opaque_piece_percent": 19, "daylight_through_a_10_nm_film_percent": 23, "width_of_hyperbolic_range_eV": 0.0, "absorption_of_a_small_sphere_in_water_um2_per_um3": {"400 to 700 nm": 12, "700 to 1350 nm": 2.1}, "mean_interband_ε2_from_800_to_2500_nm": 61}, "ground_state": {"method": "r²SCAN", "program": "dft", "energy_above_hull_meV_per_atom": 85, "magnetic_order": "none"}, "notes_on_the_results": {"notes": ["The free electrons' plasma energy is 6.06 eV (6.2 across c and 5.7 along c). With the transitions between bands, the lowest plasmon lies at 11.48 eV, where the mean ε₁ rises through zero and ε₂, with the free electrons' part, is 0.14.", "Up to 8 eV, the mean ε₂ of the transitions between bands has a local peak of 5.1 at 4.8 eV. It is already over 1 at 0.3 eV, the lowest energy that is looked at, so no onset is given. A clear window, in which it stays under 1 just above the plasmon, is looked for only where the plasmon lies under 5 eV.", "At 633 nm, depending on the polarisation, it reflects 84% across c and 79% along c, a contrast of 6 points by the unrounded values.", "The absorption of a small sphere of it in water has no strong, clear peak between 0.5 and 5 eV, but rises to 112 μm² per μm³ by 5 eV. The sphere's plasmon needs ε₁ near −3.5 and a small ε₂."]}, "run_times": {"this_property": ["r²SCAN single point with independent-particle optics (8 atoms, 7×7×7 k-mesh, 117 bands, k·p interpolation between the k-points): 78 s on 4 vCPUs (AMD EPYC)."]}}